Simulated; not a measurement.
{"formula": "Rb2BaInAs2", "space_group": "Pmc2_1", "property": "orbital make-up of the electronic states", "method": {"name": "r²SCAN+rVV10, with Löwdin's projections of the states", "program": "our DFT code", "known_error": "In our tests on 61 crystals, our DFT code and VASP agreed within 0.05 eV on a centre and 1 point on a share nine times in ten, but another choice of orbitals often changes a share by 10 to 60% of itself, and typically moves a centre by 0.1 eV, or by 0.3 for an early metal's d and 0.7 for a metal's p."}, "notes": ["Our DFT code projects the states on free atoms' orbitals, made orthogonal by Löwdin's method, and our own script averages over energy, so counts and shares are approximate.", "A shell's centre is the mean energy of the middle 80% of its filled states, over all its element's atoms, and its marks are the means around their 10% and 90% points. Its count includes its share of the bonds, so a formally empty shell has one too.", "Energies are from the Fermi level, and states are counted down to −17 eV. A shell may have gaps between its marks, so its centre is a mean and needn't be a level. Weight in a distant band can pull a mark far out, and the centre too.", "Densities of states are of both spins, and are converged to about 5%, except beside narrow peaks and in dips. Those at the Fermi level are averaged over about 0.1 eV, so beside a steep edge they take in its tail.", "The empty d shell of Rb isn't projected on, though those of Ca, Sr and Ba are. So the other atoms' figures take in part of that weight, and can read up to about a fifth higher than they would beside one of those three.", "The rest of the states lies in shells that aren't named, such as most elements' outer s, or in no orbital, as between the atoms. Most metals' empty p shells aren't projected on, so their neighbours' counts and shares take in part of that weight.", "The empty d shell of Ba is projected on for the shares, and not for the counts.", "The d shell of Ba is wide enough to take in part of the neighbours' states, so its weight at the Fermi level can be too high.", "These states are calculated without spin–orbit coupling, which would split Ba 5p, In 5p and Rb 4p."], "values": {"filled_shells": {"Rb 4p": {"electrons_per_atom": 6.0, "centre_eV": -13.03, "lower_mark_eV": -13.4, "upper_mark_eV": -12.8}, "Ba 5p": {"electrons_per_atom": 6.0, "centre_eV": -13.79, "lower_mark_eV": -14.0, "upper_mark_eV": -12.9}, "In 5s": {"electrons_per_atom": 1.3, "centre_eV": -5.62, "lower_mark_eV": -9.7, "upper_mark_eV": -2.6}, "In 5p": {"electrons_per_atom": 2.0, "centre_eV": null, "lower_mark_eV": null, "upper_mark_eV": -0.7}, "As 4s": {"electrons_per_atom": 1.7, "centre_eV": -10.21, "lower_mark_eV": -11.3, "upper_mark_eV": -7.9}, "As 4p": {"electrons_per_atom": 4.4, "centre_eV": -1.99, "lower_mark_eV": -4.1, "upper_mark_eV": -1.0}}, "states_at_the_fermi_level_per_eV_per_atom": 0.23, "mean_states_per_eV_per_atom_in_ranges_from_the_fermi_level": {"−1.5 to 0 eV": 0.34, "−0.3 to 0 eV": 0.22, "0 to 0.3 eV": 0.23, "0 to 1.5 eV": 0.28}, "shares_at_the_fermi_level_percent": {"As 4p": 39, "In 5p": 20, "In 5s": 14, "Ba 5d": 11, "As 4s": 3, "the rest": 13}, "states_at_the_fermi_level_per_eV_per_atom_of_its_element": {"Ba 5d": 0.15, "In 5s": 0.18, "In 5p": 0.28, "As 4s": 0.02, "As 4p": 0.27}}, "structure": {"cell": {"a": 4.624, "b": 9.53, "c": 9.212}, "sites": [["Rb", "2a", 0, 0.1796, 0], ["Rb", "2b", 0.5, 0.0834, 0.3217], ["Ba", "2a", 0, 0.456, 0.3961], ["In", "2b", 0.5, 0.3116, 0.7005], ["As", "2a", 0, 0.1712, 0.6113], ["As", "2b", 0.5, 0.4174, 0.1254]], "relaxed_in": "r²SCAN+rVV10", "starting_structure": "a calculated one from the Alexandria database"}, "ground_state": {"method": "r²SCAN+rVV10", "program": "our DFT code", "energy_above_hull_meV_per_atom": 39, "magnetic_order": "none"}, "notes_on_the_results": {"notes": ["Part of In 5p lies far down, among the s bands, which pull its lower mark down to −11.1 eV, and can pull its centre too, which comes out at −3.50 eV, so neither is given as a value.", "Within 1.5 eV of the Fermi level the density of states, per eV and atom and averaged over about 0.1 eV, is highest (0.83) at the lower end of that range. Within 1.5 eV of the Fermi level it is lowest (0.084) at +0.80 eV."]}, "run_times": {"this_property": ["Our DFT code, r²SCAN+rVV10 single point with density of states, 2 runs (12 atoms, 128 k-points, 686-point k-mesh for the density of states): 89 to 95 s each on 16 vCPUs (Intel Xeon).", "Of these, the runs added for the analysis of the shells (methods run: r²SCAN+rVV10) used 24 vCPU-minutes.", "Of these, the runs added for the analysis of the Fermi level (methods run: r²SCAN+rVV10) used 25 vCPU-minutes.", "A calculation may also rest on runs that weren't added for it."]}}